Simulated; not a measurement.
{"formula": "Zr3Pt4", "space_group": "R-3", "property": "orbital make-up of the electronic states", "method": {"name": "r²SCAN, with Löwdin's projections of the states", "program": "our DFT code", "known_error": "In our tests on 61 crystals, our DFT code and VASP agreed within 0.05 eV on a centre and 1 point on a share nine times in ten, but another choice of orbitals often changes a share by 10 to 60% of itself, and typically moves a centre by 0.1 eV, or by 0.3 for an early metal's d and 0.7 for a metal's p."}, "notes": ["Our DFT code projects the states on free atoms' orbitals, made orthogonal by Löwdin's method, and our own script averages over energy, so counts and shares are approximate.", "A shell's centre is the mean energy of the middle 80% of its filled states, over all its element's atoms, and its marks are the means around their 10% and 90% points. Its count includes its share of the bonds, so a formally empty shell has one too.", "Energies are from the Fermi level, and states are counted down to −12 eV, or −17 for Zr 4d. A shell may have gaps between its marks, so its centre is a mean and needn't be a level. Weight in a distant band can pull a mark far out, and the centre too.", "Densities of states are of both spins, and are converged to about 5%, except beside narrow peaks and in dips. Those at the Fermi level are averaged over about 0.1 eV, so beside a steep edge they take in its tail.", "The rest of the states lies in shells that aren't named, such as most elements' outer s, or in no orbital, as between the atoms. Most metals' empty p shells aren't projected on, so their neighbours' counts and shares take in part of that weight.", "These states are calculated without spin–orbit coupling, which would split Pt 5d."], "values": {"filled_shells": {"Zr 4d": {"electrons_per_atom": 2.9, "centre_eV": -3.11, "lower_mark_eV": -5.8, "upper_mark_eV": -0.4}, "Pt 5d": {"electrons_per_atom": 8.9, "centre_eV": -3.88, "lower_mark_eV": -5.5, "upper_mark_eV": -2.1}}, "states_at_the_fermi_level_per_eV_per_atom": 0.49, "mean_states_per_eV_per_atom_in_ranges_from_the_fermi_level": {"−1.5 to 0 eV": 0.51, "−0.3 to 0 eV": 0.56, "0 to 0.3 eV": 0.52, "0 to 1.5 eV": 0.75}, "shares_at_the_fermi_level_percent": {"Zr 4d": 56, "Pt 5d": 18, "the rest": 26}, "states_at_the_fermi_level_per_eV_per_atom_of_its_element": {"Zr 4d": 0.63, "Pt 5d": 0.16}}, "structure": {"cell": {"a": 12.606, "c": 5.548}, "sites": [["Zr", "18f", 0.0432, 0.2158, 0.2274], ["Pt", "3a", 0, 0, 0], ["Pt", "3b", 0, 0, 0.5], ["Pt", "18f", 0.0539, 0.2703, 0.711]], "relaxed_in": "r²SCAN", "starting_structure": "a calculated one from the Materials Cloud three-dimensional crystals database, as copied in the data set Massive Atomic Diversity"}, "ground_state": {"method": "r²SCAN", "program": "our DFT code", "energy_above_hull_meV_per_atom": 34, "magnetic_order": "none"}, "notes_on_the_results": {"notes": ["Within 1.5 eV of the Fermi level the density of states, per eV and atom and averaged over about 0.1 eV, is highest (1.07) at the upper end of that range. Within 1.5 eV of the Fermi level it is lowest (0.38) at −1.25 eV."]}, "run_times": {"this_property": ["Our DFT code, r²SCAN single point with density of states (14 atoms, 7×7×7 k-mesh, 13×13×13 k-mesh for the density of states): 69 s on 16 vCPUs (AMD EPYC)."]}}